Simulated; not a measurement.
{"formula": "BaAg2SiSe3S", "space_group": "Cm", "property": "Raman spectrum", "method": {"name": "harmonic modes at Γ, from force constants by displacements in r²SCAN+rVV10, and Born charges and Raman tensors by perturbation theory in r²SCAN, with Placzek's formula for a powder's areas at 532 nm and 300 K, off resonance", "program": "The DFT code, with our own scripts for the modes, their symmetries and their areas", "known_error": "In our tests on 40 insulators, half of 110 measured Raman lines were met within 1.4%, and nine in ten within 7%; the line of largest area was the one that is measured strongest in 8 of 10 crystals (whose spectra we took from memory), and no efficiency was set against a measured one."}, "notes": ["Strongest means of largest area. Widths aren't calculated, and a narrow line may stand taller.", "A mode whose frequency is imaginary or zero has no Raman strength.", "Only a few kinds of bond are examined in naming a mode's motion, so it may also stretch others.", "A negative frequency is an imaginary one.", "Stability away from Γ wasn't calculated.", "The remaining notes are on the crystal's structure and ground state.", "r²SCAN+rVV10 puts Cu's and Ag's filled d levels too high, so such a compound's gap is typically 0.6 to 1.1 eV too narrow, and can close."], "caution": "Some of these results are doubtful; see the notes after them.", "values": {"lines_allowed_by_symmetry": 21, "strongest_line_cm-1": 271, "strongest_line_percent_of_area": 51, "strongest_line_efficiency_1e-9_per_cm_per_sr": 1200, "total_efficiency_1e-9_per_cm_per_sr": 2300, "lines": [{"frequency_cm-1": -13, "symmetry": "A″", "area_percent_of_strongest": null, "kinetic_energy_and_motion": "Ag 99%"}, {"frequency_cm-1": 37, "symmetry": "A″", "area_percent_of_strongest": null, "kinetic_energy_and_motion": "Se 36%, Ag 32%, Ba 30%"}, {"frequency_cm-1": 40, "symmetry": "A′", "area_percent_of_strongest": null, "kinetic_energy_and_motion": "Ba 40%, Ag 28%, Se 26%"}, {"frequency_cm-1": 51, "symmetry": "A′", "area_percent_of_strongest": 12, "kinetic_energy_and_motion": "Ag 61%, Ba 24%"}, {"frequency_cm-1": 79, "symmetry": "A′", "area_percent_of_strongest": 3, "kinetic_energy_and_motion": "Ag 86%"}, {"frequency_cm-1": 80, "symmetry": "A″", "area_percent_of_strongest": 3, "kinetic_energy_and_motion": "Ag 74%, Se 22%"}, {"frequency_cm-1": 100, "symmetry": "A′", "area_percent_of_strongest": 1, "kinetic_energy_and_motion": "Ba 45%, Se 35%"}, {"frequency_cm-1": 111, "symmetry": "A″", "area_percent_of_strongest": 2, "kinetic_energy_and_motion": "Se 45%, Ba 44%"}, {"frequency_cm-1": 116, "symmetry": "A′", "area_percent_of_strongest": 1, "kinetic_energy_and_motion": "Ba 42%, Se 41%"}, {"frequency_cm-1": 124, "symmetry": "A′", "area_percent_of_strongest": 1, "kinetic_energy_and_motion": "Se 78%; bends SiSe₃S groups"}, {"frequency_cm-1": 129, "symmetry": "A″", "area_percent_of_strongest": 2, "kinetic_energy_and_motion": "Se 52%, Ag 41%; stretches Ag–Se"}, {"frequency_cm-1": 145, "symmetry": "A′", "area_percent_of_strongest": 2, "kinetic_energy_and_motion": "Se 38%, S 35%, Ag 20%"}, {"frequency_cm-1": 151, "symmetry": "A″", "area_percent_of_strongest": 4, "kinetic_energy_and_motion": "Se 95%; turns SiSe₃S groups"}, {"frequency_cm-1": 157, "symmetry": "A″", "area_percent_of_strongest": 17, "kinetic_energy_and_motion": "Se 86%; bends SiSe₃S groups"}, {"frequency_cm-1": 188, "symmetry": "A′", "area_percent_of_strongest": 11, "kinetic_energy_and_motion": "Se 51%, S 40%; bends SiSe₃S groups"}, {"frequency_cm-1": 192, "symmetry": "A′", "area_percent_of_strongest": 16, "kinetic_energy_and_motion": "Se 74%; bends SiSe₃S groups"}, {"frequency_cm-1": 242, "symmetry": "A″", "area_percent_of_strongest": 21, "kinetic_energy_and_motion": "S 85%; bends SiSe₃S groups"}, {"frequency_cm-1": 271, "symmetry": "A′", "area_percent_of_strongest": 100, "kinetic_energy_and_motion": "Se 48%, S 35%, Si 16%; stretches Si–Se symmetrically"}, {"frequency_cm-1": 404, "symmetry": "A′", "area_percent_of_strongest": "<1", "kinetic_energy_and_motion": "Si 83%, Se 16%; stretches Si–Se antisymmetrically"}, {"frequency_cm-1": 413, "symmetry": "A″", "area_percent_of_strongest": "<1", "kinetic_energy_and_motion": "Si 82%, Se 18%; stretches Si–Se antisymmetrically"}, {"frequency_cm-1": 499, "symmetry": "A′", "area_percent_of_strongest": "<1", "kinetic_energy_and_motion": "Si 60%, S 39%; stretches Si–S"}], "optical_modes_by_where_symmetry_allows_them": {"Raman and infrared": "12A′ + 9A″"}, "mean_electronic_permittivity": 6.41}, "structure": {"cell": {"a": 8.171, "b": 9.932, "c": 6.347, "beta": 129.27}, "sites": [["Ag", "4b", 0, 0.2435, 0], ["Ba", "2a", 0.4861, 0, 0.4889], ["Si", "2a", -0.0059, 0, 0.513], ["Se", "2a", 0.6525, 0, 0.1233], ["Se", "4b", 0.1473, 0.1893, 0.5059], ["S", "2a", 0.0221, 0, 0.8692]], "relaxed_in": "r²SCAN+rVV10", "starting_structure": "a calculated one from the Open Quantum Materials Database"}, "ground_state": {"method": "r²SCAN+rVV10", "program": "dft", "energy_above_hull_meV_per_atom": 11, "magnetic_order": "none"}, "notes_on_the_results": {"notes": ["Its lines under 50 cm⁻¹ aren't counted among the strongest, in the shares or in the efficiencies. They lie close to the laser's own line, and their areas go nearly as the inverse square of an unsure frequency. As calculated, and in percent of the strongest line above 50 cm⁻¹, those areas are 2 at 37 and 3 at 40 cm⁻¹.", "In the vibration at 271 cm⁻¹, with the largest move of an atom taken as 0.1 Å, the first-order changes of length include +0.03 Å for Si–S (2.12 Å long), +0.07 Å for Si–Se (2.27 to 2.28 Å long), −0.04 Å for Ag–S (2.60 Å long), −0.02 to −0.01 Å for Ag–Se (2.67 to 2.72 Å long, and changing most at 2.68), −0.06 to 0.00 Å for Ba–S (3.31 to 3.41 Å long, and changing most at 3.31) and −0.03 to +0.01 Å for Ba–Se (3.33 to 3.40 Å long, and changing most at 3.34).", "For the three strongest lines above 50 cm⁻¹, the sites with at least 15% of the kinetic energy are: S (35%), Se2 (30%), Se1 (18%) and Si (16%) in the A′ line at 271 cm⁻¹; S (85%) in the A″ line at 242 cm⁻¹; Se1 (49%) and Se2 (37%) in the A″ line at 157 cm⁻¹. An element's sites are numbered in the structure's order.", "With a least direct gap of only 1.48 eV in r²SCAN+rVV10, the Raman strengths are rough, and in our test a gap of 1.2 eV gave ZnO the wrong strongest line. They grow fast as a gap narrows, so any error in the gap shows in them, and a laser of 2.33 eV that is near the real gap, or above it, gives other strengths, by resonance.", "The lowest frequency is too near zero to tell whether the crystal would distort, since for such a vibration a real one under 20 cm⁻¹ can't be told from an imaginary one.", "Polar modes are given at their transverse frequencies, with only the Raman area that is scattered within about 15 cm⁻¹ of those. Their longitudinal and oblique waves scatter at other frequencies, up to 521 cm⁻¹, and are left out of the lines, the total and the shares."]}, "run_times": {"this_property": ["r²SCAN+rVV10 finite-difference Γ-point phonons with their ground state (8 atoms, 5×5×5 k-mesh): 3.0 min on 16 vCPUs (Intel Xeon).", "r²SCAN DFPT permittivity and Born charges with their ground state (8 atoms, 5×5×5 k-mesh, further k-points of its own for the field's response): 36 s on 16 vCPUs (AMD EPYC).", "r²SCAN DFPT Raman tensors and χ⁽²⁾ with their ground state (8 atoms, 4×4×4 k-mesh, 7×7×7 k-mesh for the density and further k-points of its own for the field's response): 8.8 min on 16 vCPUs (Intel Xeon).", "Together these used 3.3 vCPU-hours."]}}